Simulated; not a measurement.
{"formula": "NaAg2Cl5", "space_group": "Cmcm", "property": "effective masses", "method": {"name": "r²SCAN+rVV10 without spin–orbit coupling or phonons, as the bare bands' conductivity masses, averaged over each edge's carriers at 300 K", "program": "The DFT code and BoltzTraP2 26.3.1", "known_error": "We have no test on magnets, whose masses depend strongly on the functional."}, "notes": ["A carrier's mass is the harmonic mean over directions.", "The distance to the next band is the least at one k-point, among the states within 0.1 eV of the edge.", "The moments are held in their order, which a real crystal may have lost at 300 K. Another order, even of nearly the same energy, can halve or double a heavy mass.", "Values are capped at 50 mₑ. A heavier mass is only rough, and the interpolation's noise can make it far too light.", "Coordinates of k are in the reciprocal axes of the conventional cell.", "The remaining notes are on the crystal's structure and ground state.", "r²SCAN+rVV10 can choose the wrong magnetic order, or give one to a crystal that really has none."], "caution": "Some of these results are doubtful; see the notes after them.", "structure": {"cell": {"a": 5.865, "b": 11.344, "c": 12.084}, "sites": [["Na", "4c", 0, 0.2615, 0.25], ["Ag", "8f", 0, 0.1533, 0.5563], ["Cl", "4c", 0, 0.769, 0.25], ["Cl", "8f", 0, 0.0521, 0.1245], ["Cl", "8f", 0, 0.343, 0.0375]], "relaxed_in": "r²SCAN+rVV10", "starting_structure": "a calculated one from the Alexandria database"}, "values": {"electron_mass_mₑ": 1.3, "electron_masses_by_direction_mₑ": {"along c": 0.48, "along b": 4.1, "along a": "over 50"}, "electron_density_of_states_mass_mₑ": 6.4, "effective_density_of_conduction_states_at_300_K_per_cm3": 4e+20, "conduction_bottom_at": "near k = (0, 0.96, 0.46)", "distance_to_the_next_conduction_band_of_its_spin_eV": 0.0, "hole_mass_mₑ": 1.8, "hole_masses_by_direction_mₑ": {"along c": 1.2, "along b": 1.9, "along a": 2.9}, "hole_density_of_states_mass_mₑ": 4.2, "effective_density_of_valence_states_at_300_K_per_cm3": 2.2e+20, "valence_top_at": "zone-boundary point k = (0.5, 0.5, 0)", "distance_to_the_next_valence_band_of_its_spin_eV": 0.09}, "ground_state": {"method": "r²SCAN+rVV10", "program": "dft", "energy_above_hull_meV_per_atom": 52, "magnetic_order": "antiferromagnetic"}, "notes_on_the_results": {"notes": ["Electrons, whose edge lies at a point near k = (0, 0.96, 0.46): 0.48 mₑ along c, 4.14 along b and 79 along a, with a harmonic mean of 1.29. Their density-of-states mass, with all bands and valleys, is 6.37 mₑ. At the edge's own wavevector, the next band of its spin lies 0.02 eV higher. Among the states within 0.1 eV of the edge, that vertical distance falls to zero.", "The gap of these bands, 0.31 eV, is well under HSE06's, 1.27, so their edges may be other states than the real ones, or have other shapes.", "A check of the slopes at some points suggests that the interpolation makes the electrons about 10% too heavy.", "The remaining notes are on the crystal's structure and ground state.", "In r²SCAN+rVV10, a gap as narrow as this crystal's is often half the real one, or less."]}, "run_times": {"this_property": ["r²SCAN+rVV10 single point with band energies, 7 runs (16 atoms, 144 k-points, spin-polarised): from 18 s (bands at 2 k-points) to 2.4 min (bands at 248 k-points) on 16 vCPUs, summing to 7.9 min.", "BoltzTraP2, band interpolation and Boltzmann transport (16 atoms, 16 bands, 699 irreducible k-points): 20 s on 4 vCPUs (AMD EPYC).", "Together these used 2.1 vCPU-hours."]}}